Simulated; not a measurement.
{"formula": "InGaTe3", "space_group": "Cc", "property": "spin–orbit splittings at the band edges", "method": {"name": "r²SCAN with spin–orbit coupling", "program": "dft", "known_error": "In our tests on 11 semiconductors with no atom heavier than tellurium, r²SCAN's split-off energies were typically 5% under the measured ones (in Carrier and Wei, arXiv:cond-mat/0403409), while its gaps are usually too narrow, and its spin splittings have had only one test against measurement (Sakano et al., arXiv:1205.3005)."}, "notes": ["The bands, and so the gap, were made self-consistent with spin–orbit coupling, with no atom moved.", "Coordinates of k are in the reciprocal axes of the conventional cell.", "The remaining notes are on the crystal's structure and ground state.", "Without spin–orbit coupling, a narrow gap in r²SCAN+rVV10 of a compound of Sb, Te, Hg or Tl can be too wide as well as too narrow.", "With spin–orbit coupling a gap in r²SCAN+rVV10 is usually too narrow, so it needn't be nearer the real one than the gap without."], "caution": "Some of these results are doubtful; see the notes after them.", "values": {"r²SCAN_gap_without_the_coupling_eV": 0.98, "r²SCAN_gap_with_the_coupling_eV": 0.83, "valence_top_at": "Γ", "conduction_bottom_at": "near k = (0.34, 0.99, −0.35)", "valence_spin_splitting_meV": 0, "valence_spin_splitting_coefficient_α_eV_Å": 0.26, "conduction_spin_splitting_meV": 22}, "structure": {"cell": {"a": 7.439, "b": 12.891, "c": 7.454, "beta": 110.14}, "sites": [["In", "4a", 0, 0.0895, 0], ["Ga", "4a", 0.0264, 0.2515, 0.5003], ["Te", "4a", 0.1097, 0.4162, 0.3521], ["Te", "4a", 0.1444, 0.2715, 0.8813], ["Te", "4a", 0.18, 0.085, 0.4014]], "relaxed_in": "r²SCAN+rVV10", "starting_structure": "a calculated one, made by putting other elements into a structure from the Materials Project or the Crystallography Open Database and relaxing it with the learned potential PET-OMat"}, "ground_state": {"method": "r²SCAN+rVV10", "program": "dft", "energy_above_hull_meV_per_atom": 3, "magnetic_order": "none"}, "notes_on_the_results": {"notes": ["Without the coupling, the valence edge at Γ has three levels within 396 meV. With it, the second pair of levels there lies 210 meV lower than the first, and the third 723 meV lower. The closest fit to one threefold level has a split-off energy of 550 meV. That doesn't count as a value, since levels so far apart may be unrelated, and fit by chance.", "Without the coupling, the conduction edge isn't a threefold level that lies clear of the other bands, so it gets no split-off energy.", "Spins at the valence edge: the band's two branches lie within 1 meV of each other. Near Γ they part by 2αk, with a linear coefficient α of 0.26 eV Å roughly along [0 0 1], 0.17 along [0 1 0], and next to nothing at right angles to both. The spins mix Rashba's pattern with Dresselhaus's. Their component along any one axis makes up at most 69% of their squared length, with each direction of k weighted by its splitting squared. Rashba's pattern makes up 83% of the spins' squared length, with the same weights.", "Spins at the conduction edge: the band's two branches lie 22 meV apart. The edge is a valley away from the k-points at which time reversal makes them meet, so it has no linear coefficient. Of such points the band comes nearest to the edge at the zone-boundary point k = (0.5, 0.5, −0.5), 87 meV higher, near which its branches part by 2αk, with α of 0.48 eV Å roughly along [2 −1 3], 0.25 along [2 1 0], and next to nothing at right angles to both."]}, "run_times": {"this_property": ["r²SCAN single point, 2 runs (10 atoms): 10 s (3×3×3 k-mesh) and 31 s (5×5×5 k-mesh) on 4 vCPUs.", "r²SCAN single point with band energies (10 atoms, 3×3×3 k-mesh, bands at 77 k-points): 15 s on 16 vCPUs (AMD EPYC).", "r²SCAN single point with band energies (10 atoms, 3×3×3 k-mesh, bands at 24 k-points): 23 s on 4 vCPUs (AMD EPYC).", "r²SCAN+SOC single point with band energies (10 atoms, 3×3×3 k-mesh, with a search for the band edges over many further k-points): 61 s on 16 vCPUs (AMD EPYC).", "Together these used 25 vCPU-minutes."]}}